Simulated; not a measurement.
{"formula": "VSe2", "space_group": "C2/m", "property": "the elastic constants, and the bulk, shear and Young's moduli", "method": {"name": "small strains, starting from the crystal as relaxed in PBE+U (U = 2.4 eV on V)", "program": "our DFT code", "run_in": "PBE+U", "as_run": ["Our DFT code strained the relaxed crystal, in PBE+U."], "by_quantity": ["bulk modulus: PBE+U, Hill's mean", "elastic constant C₁₁, elastic constant C₁₂, elastic constant C₁₃, elastic constant C₃₃, elastic constant C₄₄, elastic constant C₆₆: PBE+U; in the listed cell's axes, as a mean over any domains of the calculated C2/m structure"], "in_general": "The cell is strained slightly along each independent direction, its atoms are relaxed, and the elastic constants are read from the stresses, in the ground state's own method and magnetic order. The moduli are Hill's means for a dense polycrystal at 0 K. They say how a perfect crystal gives at first, and nothing of when it yields or breaks. Our DFT code, VASP or ABINIT gives the forces and stresses, and our own scripts fit the constants to them. Outside our DFT code they also relax the atoms, and they correct VASP's stress for its cutoff."}, "notes": ["Our DFT code strained the relaxed crystal, in PBE+U."], "caution": "Some of these results are doubtful; see the notes after them.", "values": {"bulk_modulus_in_GPa": 13, "shear_modulus_in_GPa": 7, "Young's_modulus_in_GPa": 19}, "structure": {"cell": {"a": 5.843, "b": 3.583, "c": 6.978, "beta": 90.06}, "sites": [["V", "2a", 0, 0, 0], ["Se", "4i", 0.333, 0, 0.7774]], "relaxed_in": "PBE+U (U = 2.4 eV on V)", "starting_structure": "a calculated one from the Materials Project"}, "notes_on_the_results": {"notes": ["Elastic constants in GPa (atoms relaxed under strains of about 2%, x along a and y in the plane of a and b): C₁₁ = 75.3, C₁₂ = 26.0, C₁₃ = 1.3, C₂₂ = 71.7, C₂₃ = 1.8, C₃₃ = 2.9, C₄₄ = 0.9, C₅₅ = 1.0, C₆₆ = 22.6, C₁₅ = −0.5, C₂₅ = 0.3, C₃₅ = −0.3, C₄₆ = 0.3.", "A polycrystal, by Hill's mean: bulk modulus 13.0 GPa, shear modulus 7.4 GPa, Young's modulus 18.7 GPa, Poisson's ratio 0.26. The crystal is so anisotropic that the mean is only a rough guide, since Reuss's and Voigt's bounds put the bulk modulus between 2.8 and 23.1 GPa and the shear modulus between 1.9 and 13.0 GPa."]}, "run_times": {"this_calculation": ["Our DFT code, PBE+U relaxation in a fixed cell for the elastic constants, 9 runs (3 atoms, 5,324 k-points, spin-polarised): from 40 s (1 step) to 5.6 min (5 steps) on 16 vCPUs, summing to 37 min."]}}